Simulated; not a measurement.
{"formula": "LaYCu2O2S2", "space_group": "P4mm", "property": "piezoelectric response", "method": {"name": "r²SCAN, from the Berry phases and stresses of strained cells, the Born charges and the vibrations at Γ, at 0 K", "program": "dft", "known_error": "In our tests of r²SCAN on three crystals like wurtzite, d₃₃ was 2 to 20% from the measured one, and a soft crystal's coefficients, or those whose electrons' and atoms' parts largely cancel, can be much further off."}, "notes": ["The coefficients are the independent ones of one domain, in Voigt's notation, with x along a and y in the plane of a and b. e is for a held strain, and d for a free crystal. Both change sign in the inverted crystal.", "The remaining notes are on the crystal's structure and ground state.", "r²SCAN binds monovalent Cu in oxides too weakly against divalent Cu and the metal, by about 0.1 eV for each Cu atom in our test against measurement. So it makes Cu₂O unstable against CuO and Cu, though the real one is stable.", "r²SCAN puts Cu's and Ag's filled d levels too high, so such a compound's gap is typically 0.6 to 1.1 eV too narrow, and can close."], "structure": {"cell": {"a": 3.898, "c": 8.435}, "sites": [["La", "1a", 0, 0, 0], ["Y", "1b", 0.5, 0.5, 0.285], ["Cu", "2c", 0.5, 0, 0.6387], ["O", "2c", 0.5, 0, 0.1568], ["S", "1a", 0, 0, 0.4778], ["S", "1b", 0.5, 0.5, 0.8089]], "relaxed_in": "r²SCAN", "starting_structure": "a calculated one from the Open Quantum Materials Database"}, "values": {"largest_longitudinal_e_C_per_m2": 0.95, "largest_longitudinal_d_pC_per_N": 18.9, "largest_shear_d_pC_per_N": 47.8, "size_of_hydrostatic_d_pC_per_N": 2.2, "largest_longitudinal_g_mV_m_per_N": 87.1, "largest_thickness_coupling_k2_percent": 3.4, "largest_shear_thickness_coupling_k2_percent": 18.7, "largest_clamped_film_e31f_C_per_m2": 1.34, "largest_harvesting_figure_GPa": 8.9, "e_C_per_m2": {"e15": -1.03, "e31": -0.39, "e33": -0.02}, "d_pC_per_N": {"d15": -47.8, "d31": -2.1, "d33": 2.0}, "elastic_constants_GPa": {"C11": 192, "C12": 50.5, "C13": 63.4, "C33": 122, "C44": 21.6, "C66": 48.5}}, "ground_state": {"method": "r²SCAN", "program": "dft", "energy_above_hull_meV_per_atom": 29, "magnetic_order": "none"}, "notes_on_the_results": {"notes": ["The longitudinal e is largest in size along any direction 55° from c, at −0.95 C/m². Of that, −0.08 comes from the electrons with the atoms held, and −0.87 from the atoms' shifts, to which the vibration at 129 cm⁻¹ (49% Y, 27% La and 18% S, by kinetic energy) gives −0.61.", "A plate's most nearly longitudinal thickness vibration has a coupling k² of up to 3.4%, with the plate's normal along (x, y, z) = (0.52, 0.52, 0.68). Along it, the static permittivity with the cell held is 19.9, and the stiffness against stretching is 128 GPa. A shear thickness vibration's k² is up to 18.7%, with the normal along any direction normal to c. Its motion is along (x, y, z) = (0.00, 0.00, 1.00) if the normal lies along x, with an e of 1.03 C/m² in size and a stiffness at zero field of 21.6 GPa. The static permittivity along that normal is 24.3.", "In a film that its substrate holds in the plane, the transverse coefficient e₃₁,f, which is the charge on its faces for a stretch in the plane, is up to 1.34 C/m² in size, with the film's normal along any direction 60° from c. With that normal, e₃₁,f is +1.34 C/m² for a stretch along (x, y, z) = (−0.49, 0.00, 0.87) if the normal lies between x and z, against +0.34 for one across that. Of the +1.34, +0.06 comes from the electrons with the atoms held, and +1.28 from the atoms' shifts, to which the vibration at 129 cm⁻¹ (49% Y, 27% La and 18% S, by kinetic energy) gives +1.02. The harvesting figure e₃₁,f²/ε is up to 8.9 GPa, with the normal along any direction 56° from c, where e₃₁,f is 1.33 C/m² in size and the film's relative permittivity is 22.6.", "In size, the largest longitudinal d is 18.9 pC/N, along any direction 56° from c. The largest voltage coefficient g of a plate with electrodes on its faces, which is d over the free crystal's permittivity, both along its normal, is 87.1 mV m/N, along any direction 50° from c. The largest shear coefficient of any cut is 47.8 pC/N in size, with the field along any direction normal to c, and the shear in a plane that contains the field. The hydrostatic coefficient, which is the polarisation that an equal pressure on all sides gives, is 2.2 pC/N in size. For a field along the polar axis, in whichever sense gives the larger result, the least of the three principal strain coefficients is −2.0 pC/N."]}, "run_times": {"this_property": ["r²SCAN DFPT Γ-point phonons, permittivity and Born charges with their ground state (8 atoms, 128 k-points, further k-points of its own for the field's response): 40 s on 16 vCPUs (Intel Xeon).", "r²SCAN single point with Berry-phase polarisation, 5 runs (8 atoms, 324 k-points): 8 to 37 s each on 4 vCPUs, summing to 2.1 min.", "Together these used 19 vCPU-minutes."]}}